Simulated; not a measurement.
{"formula": "K2GdF5", "space_group": "Pnma", "property": "relaxed structure and formation energy", "method": {"name": "r²SCAN", "program": "dft", "known_error": "On oxides and halides in our tests, it missed measured formation enthalpies by 0.07 eV per atom and volumes by 1% on average. Its competing phases and elements may have used any of our builds. Put on one zero, their energies agreed within 0.13 meV per atom in nine of ten, but about one magnetic run in fifty ended in another state."}, "notes": ["A learned potential took the relaxation's first steps, and DFT finished it. No distortion of lower symmetry was looked for, except any that an order of spins or orbitals brings, so the crystal may be unstable against one.", "The hull is built from a list of measured and predicted phases of these elements, in the same method. Most of those were relaxed by a learned potential and then loosely by DFT, which in a few left the potential's cell as it was.", "A label such as F1 counts that element's sites, in the structure's order.", "The formation energy is relative to bcc K, ferromagnetic hcp Gd and F₂ molecules.", "Our list of phases has no other structure of this formula, so none was compared.", "The gap of a halide in r²SCAN is typically 25 to 35% too narrow, by our tests.", "r²SCAN can choose the wrong magnetic order, or give one to a crystal that really has none."], "caution": "Some of these results are doubtful; see the notes after them.", "structure": {"cell": {"a": 10.749, "b": 7.357, "c": 6.59}, "sites": [["K", "8d", 0.1711, 0.0035, 0.0341], ["Gd", "4c", 0.0034, 0.25, 0.5665], ["F", "4c", 0.0111, 0.25, 0.9037], ["F", "4c", 0.17, 0.25, 0.3652], ["F", "4c", 0.303, 0.25, 0.8344], ["F", "8d", 0.079, 0.5343, 0.6493]], "relaxed_in": "r²SCAN", "before_relaxation": {"source": "a calculated one from the Materials Project", "space_group": "Pnma", "cell": {"a": 10.72, "b": 7.362, "c": 6.573}, "sites": [["K", "8d", 0.1711, 0.0035, 0.0349], ["Gd", "4c", 0.0038, 0.25, 0.5667], ["F", "4c", 0.011, 0.25, 0.9052], ["F", "4c", 0.1714, 0.25, 0.3658], ["F", "4c", 0.3026, 0.25, 0.834], ["F", "8d", 0.0785, 0.5348, 0.6503]]}}, "values": {"formation_energy_eV_per_atom": -3.719, "energy_above_hull_meV_per_atom": 0, "cohesive_energy_eV_per_atom": 4.98, "band_gap_eV": 6.37, "gap_is_direct": true, "least_direct_gap_eV": 6.37, "density_g_per_cm3": 4.21, "volume_Å3_per_atom": 16.29, "magnetic_order": "antiferromagnetic", "kind_of_order_is_decided_in_this_method": false, "net_moment_μB_per_formula_unit": 0.0, "dimensions_of_bonding": 3, "is_polar": false, "nearest_neighbours_Å": {"Gd–F": 2.22, "K–F": 2.64}, "neighbours": {"K": "9 F (8 at 2.64 to 2.84 and 1 at 3.41 Å)", "Gd": "7 F at 2.22 to 2.31 Å", "F1": "1 Gd at 2.22 Å and 4 K (2 at 2.64 and 2 at 2.74 Å)", "F2": "1 Gd at 2.23 Å and 4 K (2 at 2.76 and 2 at 2.84 Å)", "F3": "1 Gd at 2.25 Å and 4 K (2 at 2.65 and 2 at 2.73 Å)", "F4": "2 Gd at 2.31 Å (110° apart) and 3 K (1 at 2.74, 1 at 2.80 and 1 at 3.41 Å)"}, "shortest_distances_of_other_pairs_Å": {"K–K": 3.63, "K–Gd": 3.73, "Gd–Gd": 3.78}, "lowest_mixture_of_other_formulas": [{"formula": "KGdF4", "space_group": "Pnma", "share_of_atoms": 0.75, "formation_energy_eV_per_atom": -3.976, "structure_is_from": "the Materials Project"}, {"formula": "KF", "space_group": "Fm-3m", "share_of_atoms": 0.25, "formation_energy_eV_per_atom": -2.929, "structure_is_from": "the Materials Project"}], "energy_above_that_mixture_meV_per_atom": -5}, "notes_on_the_results": {"notes": ["The lowest orders that were compared lie within 1 meV per magnetic atom of each other, so in this method the crystal would order only below about 10 K, if at all, unless other pairs of spins couple more strongly.", "Through its 7 F, Gd shares edges with 2 Gd. That count leaves out K.", "The relaxed crystal is itself among the listed phases, one from the Materials Project, and the Materials Project or the COD lists a sample in its space group.", "The magnetic order is undecided, since the lowest states are too close to rank with confidence.", "The band gap is direct, at the zone-boundary point k = (0, 0.5, 0.5). The conduction bands are as low at the zone-boundary point k = (0, 0, 0.5), to within 0.01 eV. Here k is in the reciprocal axes of the conventional cell."]}, "run_times": {"relaxation_and_ground_state": ["The learned potential PET-OMat, first guess at the structure, which DFT may not use (32 atoms): 10 s on 4 vCPUs (Intel Xeon).", "r²SCAN single point, 22 runs (spin-polarised): from 13 s (32 atoms, 24 k-points, light settings) to 66 s (32 atoms, 90 k-points) on 16 vCPUs (AMD EPYC), summing to 10 min.", "r²SCAN relaxation (32 atoms, 24 k-points, spin-polarised, 6 steps): 32 s on 16 vCPUs (AMD EPYC).", "r²SCAN single point with band energies, 2 runs (32 atoms, 90 k-points, spin-polarised): 73 s (bands at 25 k-points) and 86 s (bands at 46 k-points) on 16 vCPUs (AMD EPYC).", "Together these used 3.6 vCPU-hours."]}}